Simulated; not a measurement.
{"material": "amorphous SiO₂/largely crystalline HfO₂ with an oxide layer of 75% Sr and 25% Zr", "family": "dipole layers between amorphous silica and largely crystalline hafnia", "design": {"dopant": "Sr", "codopant": "Zr", "share": 25}, "added_cations_1e14_per_cm2": {"Sr": 5.44, "Zr": 1.81}, "method": "Learned potentials made this structure. NEP89 quenched the two films, and PET-MAD relaxed them, and then, with every mass set to 25 u, melted the middle of the stack at 5000 K, held it at 3200 K for 4.5 ps, cooled it to 1400 K in 9 ps and then to 100 K, and relaxed it. r²SCAN at 500 eV (PAW, Γ point, dipole correction) then relaxed it for up to 12 steps, towards 0.12 eV/Å. Atoms tagged 0 stayed where the potentials put them, and those tagged 2 moved as one body. The undoped stacks' and crystalline oxides' values were calculated beforehand in the DFT code, with the same PAW files. A threshold shift is the vacuum step of a blank, which is the same stack with a layer of HfO₂, less this stack's.", "check_against_measurements": "This method missed its check: for six elements, differences between mean shifts were 0.32 V off, where 0.25 was allowed and predicting no change gives 0.44. That supports a large change's direction, and not its size. The other quantities are unchecked. Measured with Sr alone, in other stacks: the most negative of five caps of unknown dose (Kirsch et al., Applied Physics Letters, 2008), whose shifts were 0.25 to 0.6 V in size (Sivasubramani et al., VLSI Symposium 2007). No measured shift was compared for Zr.", "limits": "There is no silicon channel, gate metal or fixed charge, and the layer was put at the interface by hand. The potentials have no explicit long-range electrostatics. PET-MAD's energies favour large dipoles more than r²SCAN's do, so it probably exaggerates differences between layers. The slab's free faces can set its gap. The melt's height is fixed by an assumed volume for each oxide, which the added thickness mostly repeats.", "note": "This is one small glass. Its step scatters from glass to glass by 0.6 to 1.2 V, depending on the layer, so only the mean of many is a prediction. A state's shares are as the DFT code divides it among the atoms, and another division would give other shares.", "zero_of_the_shifts": "The blank only adds HfO₂ to HfO₂, which should shift nothing, yet its vacuum step lies 0.26 ± 0.05 V from that of the stack with no layer, for an unknown cause. So the zero of these shifts is unsure by about that much, and those from the blank were mostly more negative than the measured ones.", "threshold_shift_of_all_cells_V": {"mean": -1.057, "standard_error": 0.075, "cells": 128, "mean_from_the_stack_with_no_layer": -0.793}, "r2SCAN": {"vacuum_step_hafnia_less_silica_eV": -0.863, "slab_gap_eV": 4.306, "highest_filled_state_shares": {"O": 0.93, "Si": 0.01, "Hf": 0.01, "Sr": 0.01, "Zr": 0.03}, "lowest_empty_state_shares": {"O": 0.4, "Si": 0.0, "Hf": 0.59, "Sr": 0.0, "Zr": 0.0}, "threshold_shift_V": 0.129, "largest_force_left_eV_per_angstrom": 0.113, "dopants": {"Sr": {"effective_coordination_number": 4.99, "oxygen_bond_angstrom": 2.496, "share_of_its_oxygens_on_Si": 0.58, "share_of_its_oxygens_on_Hf": 0.46}, "Zr": {"effective_coordination_number": 5.37, "oxygen_bond_angstrom": 2.093, "share_of_its_oxygens_on_Si": 0.33, "share_of_its_oxygens_on_Hf": 0.5}}, "Si_O_Si_bridges": 41, "oxygens_on_one_Si": 14, "O_O_bonds": 0}, "structure_from_the_learned_potentials": {"cell_angstrom": [10.5, 10.5, 29.0], "elements": "O O Si O O O O O O O Si O O O Si Si O O Si Si O O Si Si O O Si O Si Si O Si Si Si Si Si O Si Si O Si O Si O O O O O Si O O O O O O Si O O O O O O O Si O O Si O O O O O O Hf Hf Hf O O O Hf O O O O O Hf O O O Hf Hf Hf O O O Hf O O O O O Hf O O O O O O O Hf O O O O Hf O Hf O O Hf Hf O O O Hf O O O O O Hf O Hf Hf Hf Hf O Hf O O O Hf O Hf O O O Sr O Sr Zr O O Zr Sr Sr Sr O O O Sr O", "tags": "101000101101001011110110100000111000111111111010111100001000001000010111221122212111221111121222212112122121221211111212211122222221111211122221111111111111111111", "positions_angstrom": [[8.306, 8.596, 10.161], [10.096, 2.97, 6.184], [1.144, 9.54, 11.333], [10.276, 7.886, 8.307], [8.275, 9.634, 7.663], [0.673, 5.413, 7.425], [8.25, 4.816, 10.533], [6.567, 9.819, 5.518], [1.318, 6.284, 9.822], [1.063, 0.433, 12.29], [7.968, 6.648, 6.532], [6.552, 4.446, 13.705], [10.433, 0.871, 7.728], [6.603, 4.826, 8.524], [4.714, 9.347, 16.327], [10.237, 1.318, 6.173], [1.651, 3.201, 13.213], [9.448, 1.684, 13.236], [8.365, 1.549, 12.033], [2.408, 5.592, 10.801], [8.426, 7.992, 5.677], [3.476, 1.661, 11.096], [5.944, 3.463, 12.631], [3.906, 7.888, 8.082], [3.801, 6.356, 11.066], [9.047, 0.356, 5.549], [1.273, 0.52, 8.559], [5.052, 3.951, 6.703], [8.095, 9.594, 6.05], [8.754, 8.41, 8.615], [5.822, 4.03, 11.086], [4.978, 7.418, 10.74], [3.107, 2.59, 9.824], [2.573, 0.771, 6.019], [4.541, 2.48, 7.154], [5.128, 10.182, 6.184], [2.401, 8.705, 11.671], [0.142, 0.641, 13.667], [8.655, 8.925, 11.741], [8.046, 10.476, 11.798], [6.701, 5.036, 10.128], [5.362, 8.322, 11.974], [0.719, 4.402, 12.704], [2.806, 4.128, 10.21], [1.762, 5.606, 12.288], [2.347, 10.496, 7.455], [6.9, 2.091, 12.455], [4.578, 6.407, 7.934], [9.374, 3.695, 10.204], [0.068, 4.012, 11.234], [6.285, 6.552, 10.385], [8.825, 2.218, 10.641], [7.896, 7.128, 8.101], [5.435, 1.147, 6.866], [3.135, 2.264, 6.358], [9.962, 4.317, 7.146], [4.614, 2.808, 13.291], [4.354, 2.448, 8.76], [2.32, 7.533, 7.844], [6.473, 6.124, 6.175], [8.878, 5.3, 6.422], [1.109, 0.936, 5.338], [4.41, 8.404, 9.543], [0.96, 6.769, 8.319], [9.624, 3.639, 8.592], [4.681, 8.892, 7.069], [5.628, 5.337, 7.326], [1.785, 1.956, 9.137], [3.78, 10.468, 5.26], [10.255, 8.804, 11.712], [1.285, 1.151, 14.705], [1.023, 10.015, 9.769], [5.791, 5.805, 21.73], [7.046, 2.303, 23.311], [8.629, 3.983, 18.157], [6.088, 2.335, 19.615], [8.514, 5.807, 21.916], [5.792, 2.303, 21.729], [5.754, 0.554, 23.686], [8.082, 9.307, 15.083], [5.752, 7.56, 23.686], [3.855, 10.452, 13.445], [3.421, 3.925, 16.243], [8.456, 0.368, 16.192], [0.499, 4.055, 23.678], [9.63, 7.555, 22.204], [9.912, 7.636, 20.029], [4.657, 7.592, 20.064], [7.638, 9.345, 18.189], [3.41, 0.742, 18.41], [8.62, 0.634, 18.219], [7.048, 9.302, 23.311], [7.176, 0.58, 19.831], [3.266, 2.306, 21.925], [5.794, 9.3, 21.728], [9.628, 4.055, 22.203], [0.5, 0.554, 23.678], [7.154, 4.215, 19.544], [8.516, 9.304, 21.917], [4.656, 4.059, 20.102], [5.016, 9.038, 17.948], [4.378, 7.558, 22.216], [8.661, 7.766, 16.118], [8.195, 7.553, 23.734], [2.94, 4.055, 23.738], [7.398, 2.252, 17.997], [5.752, 4.057, 23.686], [9.983, 2.416, 17.91], [8.193, 4.055, 23.73], [1.791, 9.304, 23.311], [9.759, 5.809, 18.111], [0.498, 7.555, 23.678], [4.688, 0.477, 19.999], [10.29, 4.817, 13.923], [5.886, 5.784, 19.683], [4.736, 2.386, 18.145], [0.75, 2.343, 19.572], [0.542, 5.799, 21.722], [7.211, 7.285, 19.398], [1.792, 5.803, 23.31], [7.047, 5.805, 23.311], [4.708, 5.843, 18.079], [1.933, 0.644, 19.909], [9.881, 4.026, 20.057], [9.629, 0.556, 22.205], [3.264, 9.308, 21.925], [2.939, 0.556, 23.74], [3.264, 5.807, 21.924], [0.538, 2.303, 21.723], [8.195, 0.554, 23.733], [4.38, 0.556, 22.217], [9.895, 0.581, 19.964], [8.869, 7.714, 18.205], [0.899, 9.357, 19.664], [6.183, 9.27, 19.61], [4.38, 4.057, 22.214], [2.106, 5.918, 17.933], [3.375, 7.494, 18.346], [2.124, 2.237, 17.952], [0.541, 9.3, 21.723], [8.512, 2.304, 21.917], [1.793, 2.304, 23.31], [2.938, 7.555, 23.739], [0.742, 5.797, 19.569], [1.876, 4.082, 19.688], [7.81, 4.551, 16.504], [2.417, 9.376, 18.211], [5.793, 3.154, 15.856], [10.027, 9.797, 14.287], [5.348, 0.074, 11.457], [2.971, 1.61, 13.106], [6.025, 9.229, 15.385], [8.081, 8.264, 13.1], [3.372, 4.126, 18.16], [1.1, 3.402, 15.715], [1.345, 9.599, 16.064], [3.627, 7.973, 13.484], [10.234, 9.302, 17.979], [1.935, 7.53, 19.834], [3.95, 0.285, 16.429], [8.267, 5.856, 14.479], [3.571, 8.171, 16.075]]}, "structure_after_r2SCAN": {"cell_angstrom": [10.5, 10.5, 29.0], "elements": "O O Si O O O O O O O Si O O O Si Si O O Si Si O O Si Si O O Si O Si Si O Si Si Si Si Si O Si Si O Si O Si O O O O O Si O O O O O O Si O O O O O O O Si O O Si O O O O O O Hf Hf Hf O O O Hf O O O O O Hf O O O Hf Hf Hf O O O Hf O O O O O Hf O O O O O O O Hf O O O O Hf O Hf O O Hf Hf O O O Hf O O O O O Hf O Hf Hf Hf Hf O Hf O O O Hf O Hf O O O Sr O Sr Zr O O Zr Sr Sr Sr O O O Sr O", "tags": "101000101101001011110110100000111000111111111010111100001000001000010111221122212111221111121222212112122121221211111212211122222221111211122221111111111111111111", "positions_angstrom": [[8.282, 8.653, 10.14], [10.096, 2.97, 6.184], [1.134, 9.572, 11.324], [10.276, 7.886, 8.307], [8.275, 9.634, 7.663], [0.673, 5.413, 7.425], [8.249, 4.89, 10.522], [6.567, 9.819, 5.518], [1.297, 6.285, 9.818], [1.048, 0.512, 12.202], [7.968, 6.648, 6.532], [6.564, 4.605, 13.539], [10.433, 0.871, 7.728], [6.603, 4.826, 8.524], [4.585, 9.871, 16.018], [10.237, 1.318, 6.173], [1.592, 3.213, 13.145], [9.459, 1.902, 13.106], [8.326, 1.651, 11.973], [2.402, 5.58, 10.76], [8.426, 7.992, 5.677], [3.506, 1.708, 11.136], [5.928, 3.532, 12.57], [3.906, 7.888, 8.082], [3.793, 6.343, 10.992], [9.047, 0.356, 5.549], [1.273, 0.52, 8.559], [5.052, 3.951, 6.703], [8.095, 9.594, 6.05], [8.754, 8.41, 8.615], [5.79, 4.044, 11.013], [4.96, 7.42, 10.734], [3.118, 2.582, 9.837], [2.573, 0.771, 6.019], [4.541, 2.48, 7.154], [5.128, 10.182, 6.184], [2.368, 8.716, 11.704], [0.114, 0.822, 13.537], [8.651, 9.01, 11.703], [8.07, 10.569, 11.765], [6.694, 5.071, 10.115], [5.289, 8.28, 12.01], [0.694, 4.44, 12.637], [2.789, 4.126, 10.168], [1.779, 5.617, 12.254], [2.347, 10.496, 7.455], [6.861, 2.145, 12.436], [4.578, 6.407, 7.934], [9.343, 3.746, 10.179], [0.065, 4.041, 11.17], [6.285, 6.591, 10.371], [8.731, 2.288, 10.56], [7.896, 7.128, 8.101], [5.435, 1.147, 6.866], [3.135, 2.264, 6.358], [9.962, 4.317, 7.146], [4.619, 2.915, 13.313], [4.354, 2.448, 8.76], [2.32, 7.533, 7.844], [6.473, 6.124, 6.175], [8.878, 5.3, 6.422], [1.109, 0.936, 5.338], [4.409, 8.423, 9.54], [0.96, 6.769, 8.319], [9.624, 3.639, 8.592], [4.681, 8.892, 7.069], [5.628, 5.337, 7.326], [1.795, 1.936, 9.158], [3.78, 10.468, 5.26], [10.242, 8.826, 11.681], [1.238, 1.204, 14.646], [1.035, 9.989, 9.746], [5.692, 6.352, 21.454], [6.946, 2.85, 23.036], [8.523, 4.5, 17.92], [5.978, 2.849, 19.346], [8.415, 6.354, 21.641], [5.692, 2.85, 21.454], [5.654, 1.101, 23.411], [7.968, 9.66, 14.912], [5.653, 8.107, 23.41], [3.788, 10.449, 13.381], [3.279, 4.451, 15.976], [8.384, 0.795, 15.916], [0.4, 4.602, 23.402], [9.531, 8.102, 21.929], [9.815, 8.163, 19.78], [4.556, 8.135, 19.792], [7.502, 9.85, 17.906], [3.304, 1.253, 18.102], [8.52, 1.126, 17.937], [6.949, 9.848, 23.036], [7.077, 1.098, 19.557], [3.167, 2.853, 21.65], [5.695, 9.847, 21.452], [9.529, 4.602, 21.928], [0.4, 1.101, 23.403], [7.04, 4.73, 19.291], [8.416, 9.851, 21.642], [4.537, 4.606, 19.824], [4.866, 9.634, 17.676], [4.279, 8.105, 21.94], [8.629, 8.163, 15.936], [8.096, 8.1, 23.459], [2.841, 4.602, 23.462], [7.299, 2.756, 17.728], [5.653, 4.604, 23.411], [9.884, 2.933, 17.632], [8.094, 4.602, 23.454], [1.691, 9.851, 23.036], [9.651, 6.327, 17.877], [0.399, 8.102, 23.403], [4.58, 1.016, 19.71], [10.243, 4.928, 13.812], [5.774, 6.298, 19.414], [4.622, 2.921, 17.885], [0.651, 2.874, 19.306], [0.442, 6.346, 21.446], [7.087, 7.813, 19.172], [1.693, 6.35, 23.034], [6.948, 6.352, 23.036], [4.601, 6.39, 17.803], [1.849, 1.175, 19.632], [9.777, 4.546, 19.79], [9.53, 1.103, 21.93], [3.164, 9.854, 21.65], [2.84, 1.103, 23.465], [3.165, 6.354, 21.648], [0.439, 2.85, 21.448], [8.096, 1.101, 23.457], [4.28, 1.103, 21.941], [9.8, 1.121, 19.682], [8.73, 8.207, 18.01], [0.799, 9.907, 19.396], [6.055, 9.813, 19.332], [4.281, 4.604, 21.939], [1.992, 6.511, 17.658], [3.291, 8.045, 18.106], [2.033, 2.769, 17.706], [0.441, 9.847, 21.448], [8.412, 2.851, 21.642], [1.693, 2.852, 23.034], [2.839, 8.102, 23.463], [0.646, 6.35, 19.301], [1.763, 4.634, 19.394], [7.633, 5.101, 16.331], [2.27, 9.913, 17.89], [5.702, 3.568, 15.699], [9.882, 10.003, 14.075], [5.295, 0.028, 11.463], [3.003, 1.658, 13.172], [5.937, 9.65, 15.158], [7.994, 8.383, 13.026], [3.254, 4.688, 17.881], [0.98, 3.534, 15.581], [1.061, 9.522, 15.822], [3.537, 7.807, 13.475], [10.088, 9.799, 17.752], [1.842, 8.092, 19.584], [3.922, 0.86, 16.093], [8.244, 6.143, 14.26], [3.478, 8.642, 15.862]]}, "run_times": ["melt and quench of 2 cells with the learned potential PET-MAD, 64 runs (162 atoms): 3,407 to 6,170 s each on 4 vCPUs (AMD EPYC).", "r²SCAN relaxation, 128 runs (162 atoms): 111 to 1,262 s each on 16 vCPUs (AMD EPYC, Intel Xeon).", "HSE06 single point, 4 runs (162 atoms): 439 to 702 s each on 16 vCPUs (AMD EPYC)."]}